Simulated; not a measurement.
{"formula": "MgMnInO4", "space_group": "P4_122", "property": "orbital make-up of the electronic states", "method": {"name": "r²SCAN+U (U = 1.7 eV on Mn), with Löwdin's projections of the states", "program": "our DFT code", "known_error": "In our tests on eleven compounds of Cr to Ni, VASP's U, which acts on other orbitals than our DFT code's, gave the d states 1 to 9 points more of the valence edge, in one made the lowest empty state another band's, and moved the d states' centre up by up to 0.4 eV and the anion's p down by up to 0.6 in the five where those were compared, while another choice of orbitals often changes a share by 10 to 60% of itself."}, "notes": ["Our DFT code projects the states on free atoms' orbitals, made orthogonal by Löwdin's method, and our own script averages over energy, so counts and shares are approximate.", "A shell's centre is the mean energy of the middle 80% of its filled states, over all its element's atoms, and its marks are the means around their 10% and 90% points. Its count includes its share of the bonds, so a formally empty shell has one too.", "What a shell has below the lowest energy that is counted, as in the 2s bands of N, O and F, is left out, so its count can be short.", "Energies are from the valence-band top, and states are counted down to −12 eV, or −17 for In 5s. A shell may have gaps between its marks, so its centre is a mean and needn't be a level. Weight in a distant band can pull a mark far out, and the centre too.", "The U lowers the filled states of the shell that it acts on and raises the empty ones, so these figures depend on its size.", "The shares of the highest filled and the lowest empty state are means over any states that are degenerate with them. Those within 0.3 eV can differ, since a flatter band nearby can outweigh that state.", "The rest of the states lies in shells that aren't named, such as most elements' outer s, or in no orbital, as between the atoms. Most metals' empty p shells aren't projected on, so their neighbours' counts and shares take in part of that weight.", "These states are calculated without spin–orbit coupling, which would split In 5p.", "The remaining notes are on the crystal's structure and ground state.", "In our tests on oxides, the gap in r²SCAN with a U missed measured ones by 0.5 eV on average, and was about as often too wide as too narrow.", "r²SCAN+U can choose the wrong magnetic order, or give one to a crystal that really has none."], "caution": "The crystal's structure or ground state is in some doubt; see the notes after the results.", "structure": {"cell": {"a": 5.961, "c": 9.115}, "sites": [["Mg", "4a", 0, 0.2462, 0], ["Mn", "4b", 0.5, 0.2441, 0], ["In", "4c", 0.2564, 0.2564, 0.375], ["O", "8d", 0.0208, 0.2599, 0.7621], ["O", "8d", 0.2606, 0.4674, 0.9911]], "relaxed_in": "r²SCAN+U (U = 1.7 eV on Mn)", "starting_structure": "a calculated one from the Open Quantum Materials Database"}, "values": {"filled_shells": {"Mn 3d": {"electrons_per_atom": 4.9, "centre_eV": -3.87, "lower_mark_eV": -5.9, "upper_mark_eV": -1.3}, "In 5s": {"electrons_per_atom": 0.5, "centre_eV": -6.03, "lower_mark_eV": -7.1, "upper_mark_eV": -3.6}, "In 5p": {"electrons_per_atom": 0.8, "centre_eV": -4.41, "lower_mark_eV": -6.0, "upper_mark_eV": -2.5}, "O 2p": {"electrons_per_atom": 5.1, "centre_eV": -3.51, "lower_mark_eV": -5.7, "upper_mark_eV": -1.9}}, "shares_within_0.3_eV_of_the_valence_band_top_percent": {"O 2p": 56, "Mn 3d": 39, "In 5p": 1, "In 5s": 1, "the rest": 4}, "shares_within_0.3_eV_of_the_conduction_band_bottom_percent": {"Mn 3d": 49, "O 2p": 33, "In 5s": 6, "In 5p": 4, "the rest": 8}, "shares_of_the_highest_filled_state_percent": {"O 2p": 57, "Mn 3d": 39, "In 5p": 1, "the rest": 4}, "shares_of_the_lowest_empty_state_percent": {"Mn 3d": 48, "O 2p": 29, "In 5s": 8, "In 5p": 6, "the rest": 9}}, "ground_state": {"method": "r²SCAN+U", "program": "our DFT code", "energy_above_hull_meV_per_atom": 35, "magnetic_order": "antiferromagnetic"}, "notes_on_the_results": {"notes": ["The remaining notes are on the crystal's structure and ground state.", "The electrons with a U may settle in several states, and this is the lowest that a search found in this cell."]}, "run_times": {"this_property": ["Our DFT code, r²SCAN+U single point with density of states (56 atoms, 3×3×3 k-mesh, 294-point k-mesh for the density of states, spin-polarised): 4.9 min on 16 vCPUs (AMD EPYC)."]}}